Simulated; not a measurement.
{"formula": "C11H8N2", "space_group": "Fdd2", "property": "electric field gradients and quadrupole couplings", "method": {"name": "r²SCAN+rVV10", "program": "dft", "known_error": "In our tests on 74 crystals, 83 quadrupole couplings of various elements lay typically 10% from the measured ones, and within 25% four times in five, though small ones can be far off."}, "notes": ["The gradients are for atoms at rest. Vzz is the tensor's principal value of largest size. A coupling is the size of eQVzz/h, for the isotope's tabulated quadrupole moment Q (Stone, IAEA, INDC(NDS)-0833, 2021). A site's number counts its element's sites in the structure's order.", "Our tests had no ²H, and no ¹⁴N in a molecule. Where water or a CH₃, NH₃ or NH₄ group turns, a measured coupling is an average, and can be far smaller.", "The remaining notes are on the crystal's structure and ground state.", "In a crystal of molecules, the gap in r²SCAN+rVV10 was typically 35 to 45% narrower than by G₀W₀ in our tests."], "values": {"sites": {"C1": {"Vzz_1e21_V_per_m2": -3.69, "asymmetry": 0.06}, "C2": {"Vzz_1e21_V_per_m2": -1.85, "asymmetry": 0.01}, "C3": {"Vzz_1e21_V_per_m2": -3.08, "asymmetry": 0.24}, "C4": {"Vzz_1e21_V_per_m2": 1.82, "asymmetry": 0.22}, "C5": {"Vzz_1e21_V_per_m2": -2.49, "asymmetry": 0.64}, "C6": {"Vzz_1e21_V_per_m2": 3.16, "asymmetry": 0.22}, "C7": {"Vzz_1e21_V_per_m2": 2.42, "asymmetry": 0.27}, "H1": {"Vzz_1e21_V_per_m2": 2.82, "asymmetry": 0.06, "isotope": "2H", "quadrupole_coupling_size_MHz": 0.195, "highest_NQR_line_MHz": 0.149}, "H2": {"Vzz_1e21_V_per_m2": 2.85, "asymmetry": 0.08, "isotope": "2H", "quadrupole_coupling_size_MHz": 0.197, "highest_NQR_line_MHz": 0.152}, "H3": {"Vzz_1e21_V_per_m2": 2.95, "asymmetry": 0.11, "isotope": "2H", "quadrupole_coupling_size_MHz": 0.204, "highest_NQR_line_MHz": 0.158}, "H4": {"Vzz_1e21_V_per_m2": 3.01, "asymmetry": 0.04, "isotope": "2H", "quadrupole_coupling_size_MHz": 0.208, "highest_NQR_line_MHz": 0.158}, "N1": {"Vzz_1e21_V_per_m2": -5.4, "asymmetry": 0.23, "Vzz_axis": "at 89° to its shortest bond (to C)", "isotope": "14N", "quadrupole_coupling_size_MHz": 2.67, "highest_NQR_line_MHz": 2.16}, "N2": {"Vzz_1e21_V_per_m2": -7.99, "asymmetry": 0.19, "Vzz_axis": "along c (towards a neighbouring C)", "isotope": "14N", "quadrupole_coupling_size_MHz": 3.95, "highest_NQR_line_MHz": 3.15}}}, "structure": {"cell": {"a": 10.891, "b": 12.403, "c": 12.129}, "sites": [["C", "8a", 0, 0, 0], ["C", "8a", 0, 0, 0.117], ["C", "8a", 0, 0, 0.3465], ["C", "16b", 0.0567, 0.4716, 0.1361], ["C", "16b", 0.09, 0.4556, 0.0283], ["C", "16b", 0.1107, 0.4898, 0.675], ["C", "16b", 0.1106, 0.4903, 0.7888], ["H", "16b", 0.0536, 0.2324, 0.3804], ["H", "16b", 0.0531, 0.2338, 0.5828], ["H", "16b", 0.084, 0.1619, 0.7433], ["H", "16b", 0.1067, 0.4448, 0.2077], ["N", "8a", 0, 0, 0.4621], ["N", "8a", 0, 0, 0.9045]], "relaxed_in": "r²SCAN+rVV10", "starting_structure": "a measured one from the Crystallography Open Database"}, "ground_state": {"method": "r²SCAN+rVV10", "program": "dft", "energy_above_hull_meV_per_atom": 242, "magnetic_order": "none"}, "notes_on_the_results": {"notes": ["By Löwdin's projections, N1's p orbital along the axis of Vzz holds 1.48 electrons, and the two across it 1.19 each on average; N2's p orbital along the axis of Vzz holds 1.50 electrons, and the two across it 1.11 each on average. These counts move charge from anions to cations, so they compare only between sites with like neighbours, and to about 0.03 electron. In our tests such counts followed large changes of a gradient, but not always those of about 10%.", "The remaining notes are on the crystal's structure and ground state.", "Its volume ends 5% smaller than in the measured structure from which it began. The calculation leaves out thermal and zero-point expansion."]}, "run_times": {"this_property": ["r²SCAN+rVV10 single point with electric field gradients (42 atoms, 5×5×5 k-mesh): 22 s on 16 vCPUs (Intel Xeon).", "r²SCAN+rVV10 single point (42 atoms, 5×5×5 k-mesh): 32 s on 16 vCPUs (Intel Xeon).", "Together these used 14 vCPU-minutes."]}}